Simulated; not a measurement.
{"formula": "Rb3At2Br", "space_group": "Immm", "property": "relaxed structure and formation energy", "method": {"name": "r²SCAN+rVV10", "program": "our DFT code", "known_error": "On compounds with a large volume per atom in our tests, it missed measured formation enthalpies by 0.06 eV per atom and volumes by 1.7% on average."}, "notes": ["A learned potential took the relaxation's first steps, and DFT finished it. No distortion of lower symmetry was looked for, except any that an order of spins or orbitals brings, so the crystal may be unstable against one.", "The values with spin–orbit coupling rest on a further run, with no atom moved. All the others leave it out. In our tests on six compounds, our DFT code and VASP differed by 0.01 eV per atom on average in the coupling's effect on the formation energy.", "The hull is built from a list of measured and predicted phases of these elements, in the same method. Most of those were relaxed by a learned potential and then loosely by DFT, which in a few left the potential's cell as it was.", "A label such as Rb1 counts that element's sites, in the structure's order.", "The formation energy is relative to bcc Rb, solid At₂ (a calculated form, as the solid has never been made) and solid Br₂.", "Our list of phases has no other structure of this formula, so none was compared.", "Nearly all the compounds of At from which the hull is built are copies of like elements' compounds, so a missing competing phase is likelier than usual.", "Spin–orbit coupling, left out unless a result names it, is strong in At. In our r²SCAN tests it raised four astatides' formation energies by 0.2 eV per At atom, lowered KAtF₄'s by as much, and narrowed the astatides' gaps by up to 0.9 eV.", "Astatine has no stable isotope, so this crystal is radioactive.", "The gap in r²SCAN+rVV10 is typically 20 to 30% too narrow, by our tests.", "With spin–orbit coupling a gap in r²SCAN+rVV10 is usually too narrow, so it needn't be nearer the real one than the gap without."], "values": {"formation_energy_eV_per_atom": -1.657, "energy_above_hull_meV_per_atom": 15, "band_gap_eV": 3.62, "gap_is_direct": true, "least_direct_gap_eV": 3.62, "density_g_per_cm3": 4.36, "volume_Å3_per_atom": 47.98, "magnetic_order": "none", "formation_energy_with_spin_orbit_eV_per_atom": -1.58, "band_gap_with_spin_orbit_eV": 2.86, "least_direct_gap_with_spin_orbit_eV": 2.86, "dimensions_of_bonding": 3, "is_polar": false, "nearest_neighbours_Å": {"Rb–Br": 3.46, "Rb–At": 3.66}, "neighbours": {"Rb1": "2 Br at 3.65 Å and 4 At at 3.69 Å [RbBr₂At₄ octahedron]", "Rb2": "2 Br at 3.46 Å and 4 At (2 at 3.66 and 2 at 3.74 Å) [RbBr₂At₄ octahedron, angles 86 to 95°]", "At": "6 Rb (2 at 3.66, 2 at 3.69 and 2 at 3.74 Å)", "Br": "6 Rb (4 at 3.46 and 2 at 3.65 Å)"}, "lowest_mixture_of_other_formulas": [{"formula": "RbAt", "space_group": "Pm-3m", "share_of_atoms": 0.667, "formation_energy_eV_per_atom": -1.516, "structure_is_by_analogy": true}, {"formula": "RbBr", "space_group": "Pm-3m", "share_of_atoms": 0.333, "formation_energy_eV_per_atom": -1.985, "structure_is_from": "the Materials Project"}], "energy_above_that_mixture_meV_per_atom": 15}, "structure": {"cell": {"a": 5.105, "b": 7.296, "c": 15.459}, "sites": [["Rb", "2a", 0, 0, 0], ["Rb", "4i", 0, 0, 0.3492], ["At", "4j", 0.5, 0, 0.1721], ["Br", "2d", 0.5, 0, 0.5]], "relaxed_in": "r²SCAN+rVV10", "before_relaxation": {"source": "a guess, made by putting other elements into another crystal's structure, with its cell estimated from like compounds, by learned potentials and a fit to DFT's volumes", "space_group": "Immm", "cell": {"a": 5.215, "b": 7.441, "c": 15.832}, "sites": [["Rb", "2a", 0, 0, 0], ["Rb", "4i", 0, 0, 0.3547], ["At", "4j", 0.5, 0, 0.1777], ["Br", "2d", 0.5, 0, 0.5]]}}, "notes_on_the_results": {"notes": ["The RbBr in the mixture lies 3 meV per atom below its usual form, which is in space group Fm-3m (COD 9009737).", "The relaxed crystal is itself among the listed phases, one built by analogy with a form of Rb₃I₂Br.", "No moments survive from a start with parallel spins.", "The band gap is direct, at Γ."]}, "run_times": {"relaxation_and_ground_state": ["The learned potential PET-MAD, first guess at the structure, which DFT may not use (6 atoms): 12 s on 4 vCPUs (AMD EPYC).", "Our DFT code, r²SCAN+rVV10 single point, 2 runs (6 atoms): 18 s (24 k-points) and 50 s (36 k-points, spin-polarised) on 4 vCPUs (Intel Xeon).", "Our DFT code, r²SCAN+rVV10 relaxation (6 atoms, 36 k-points, 20 steps): 7.4 min on 4 vCPUs (Intel Xeon).", "Our DFT code, r²SCAN+rVV10 relaxation (6 atoms, 135 k-points, 5 steps): 44 s on 16 vCPUs (Intel Xeon).", "Our DFT code, r²SCAN+rVV10 single point with band energies, 2 runs (6 atoms, 48 k-points): 34 s (bands at 4 k-points) and 65 s (bands at 60 k-points) on 4 vCPUs (Intel Xeon).", "Our DFT code, r²SCAN+rVV10+SOC single point with band energies, 2 runs (6 atoms, 24 k-points): 28 s (bands at 10 k-points) and 81 s (with a search for the band edges over many further k-points) on 16 vCPUs (Intel Xeon).", "Together these used 82 vCPU-minutes."]}}